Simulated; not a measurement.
{"formula": "Zn5SeS4", "space_group": "I-4m2", "property": "refractive index and optical absorption", "method": {"name": "r²SCAN by independent particles, moved to HSE06's gap, without excitons, local fields, phonons or spin–orbit coupling", "program": "dft", "known_error": "In our tests on 54 crystals with direct gaps over 1.2 eV, it missed the refractive index measured below the gap by 3% on average, while Abbe numbers were about a quarter too high, and absorption near the edge was often only half the measured."}, "notes": ["The onsets share the error of HSE06's gap. In our tests on 150 semiconductors to which it gave 1 to 4 eV, HSE06 missed the measured gap by 0.3 eV on average, and was up to about 1 eV too narrow in ionic ones.", "The remaining notes are on the crystal's structure and ground state.", "The gap in r²SCAN is typically 20 to 30% too narrow, by our tests."], "caution": "Some of these results are doubtful; see the notes after them.", "values": {"refractive_index_at_long_wavelengths": 2.32, "electronic_permittivity": 5.4, "refractive_index_at_589_nm": 2.43, "birefringence_at_long_wavelengths": 0.001, "birefringence_at_589_nm": 0.0, "abbe_number": 17, "onset_of_direct_absorption_at_1_per_μm_eV": 3.1, "onset_above_band_gap_eV": 0.05, "onset_of_direct_absorption_at_10_per_μm_eV": 4.36, "direct_absorption_at_589_nm_per_μm": 0, "efficiency_of_an_ideal_solar_cell_0.5_μm_thick_by_direct_absorption_percent": 3.5}, "structure": {"cell": {"a": 3.851, "c": 27.2}, "sites": [["Zn", "2a", 0, 0, 0], ["Zn", "4e", 0, 0, 0.1957], ["Zn", "4e", 0, 0, 0.4022], ["Se", "2c", 0, 0.5, 0.25], ["S", "4f", 0, 0.5, 0.0489], ["S", "4f", 0, 0.5, 0.6468]], "relaxed_in": "r²SCAN", "starting_structure": "a calculated one from the Materials Project"}, "ground_state": {"method": "r²SCAN", "program": "dft", "energy_above_hull_meV_per_atom": 6, "magnetic_order": "none"}, "notes_on_the_results": {"notes": ["Every transition is moved up by 0.62 eV, which makes the least direct gap 3.05 eV, as in HSE06. That is also its band gap.", "The transition across r²SCAN's least direct gap, at Γ, is allowed: its Kane energy 2|p|²/m is 6.8 eV, as a mean over polarisations (10 across c and 0.00 along c). That is summed over the 2 transitions within about 0.03 eV of the lowest. Another strong transition lies only 0.09 eV higher, and isn't counted.", "Some polarisation reaches 1 per μm at 3.08 eV, and at 3.16 eV all of them do, a spread of 0.08 eV. By axis, it is first reached at 3.08 eV across c and 3.16 eV along c.", "Up to 10 eV, the mean ε₂, smoothed, has peaks of 16 at 6.9 eV and 8.5 at 8.5 eV.", "Sunlight (AM1.5G) offers 1.6 mA/cm² above the band gap of 3.05 eV, of which a film 500 nm thick on a mirror, with no reflection at its front, absorbs 1.4. With only the radiative loss of a perfect absorber with that gap, a film's efficiency would be 3.5%.", "Spin–orbit coupling, which is left out, narrows the band gap by 0.06 eV, and may move the onsets by as much."]}, "run_times": {"this_property": ["HSE06 single point (10 atoms, 49 k-points): 31 s on 16 vCPUs (Intel Xeon).", "r²SCAN single point with independent-particle optics, 2 runs (10 atoms, 81 k-points): 8 s (1 k-point for the optics, 17 empty bands) and 75 s (40 empty bands) on 4 vCPUs (AMD EPYC).", "Together these used 14 vCPU-minutes."]}}